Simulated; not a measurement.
{"formula": "MnNi5Ge", "space_group": "P4/mmm", "property": "orbital make-up of the electronic states", "method": {"name": "r²SCAN, with Löwdin's projections of the states", "program": "our DFT code", "known_error": "In our tests on 61 crystals, our DFT code and VASP agreed within 0.05 eV on a centre and 1 point on a share nine times in ten, but another choice of orbitals often changes a share by 10 to 60% of itself, and typically moves a centre by 0.1 eV, or by 0.3 for an early metal's d and 0.7 for a metal's p."}, "notes": ["Our DFT code projects the states on free atoms' orbitals, made orthogonal by Löwdin's method, and our own script averages over energy, so counts and shares are approximate.", "A shell's centre is the mean energy of the middle 80% of its filled states, over all its element's atoms, and its marks are the means around their 10% and 90% points. Its count includes its share of the bonds, so a formally empty shell has one too.", "Energies are from the Fermi level, and states are counted down to −12 eV, or −17 for Ge 4s and Ge 4p. A shell may have gaps between its marks, so its centre is a mean and needn't be a level. Weight in a distant band can pull a mark far out, and the centre too.", "Densities of states are of both spins, and are converged to about 5%, except beside narrow peaks and in dips. Those at the Fermi level are averaged over about 0.1 eV, so beside a steep edge they take in its tail.", "The rest of the states lies in shells that aren't named, such as most elements' outer s, or in no orbital, as between the atoms. Most metals' empty p shells aren't projected on, so their neighbours' counts and shares take in part of that weight.", "The remaining notes are on the crystal's structure and ground state.", "r²SCAN can give a metal moments that are too large, or that the real one lacks, and can choose the wrong order."], "values": {"filled_shells": {"Mn 3d": {"electrons_per_atom": 5.7, "centre_eV": -2.62, "lower_mark_eV": -4.4, "upper_mark_eV": -0.6}, "Ni 3d": {"electrons_per_atom": 8.9, "centre_eV": -1.93, "lower_mark_eV": -3.7, "upper_mark_eV": -0.7}, "Ge 4s": {"electrons_per_atom": 1.5, "centre_eV": -9.55, "lower_mark_eV": -11.1, "upper_mark_eV": -4.0}, "Ge 4p": {"electrons_per_atom": 3.2, "centre_eV": -4.1, "lower_mark_eV": -6.3, "upper_mark_eV": -1.4}}, "states_at_the_fermi_level_per_eV_per_atom": 0.69, "mean_states_per_eV_per_atom_in_ranges_from_the_fermi_level": {"−1.5 to 0 eV": 1.99, "−0.3 to 0 eV": 0.68, "0 to 0.3 eV": 0.59, "0 to 1.5 eV": 0.42}, "shares_at_the_fermi_level_percent": {"Ni 3d": 80, "Mn 3d": 6, "Ge 4p": 4, "Ge 4s": 1, "the rest": 9}, "states_at_the_fermi_level_per_eV_per_atom_of_its_element": {"Mn 3d": 0.28, "Ni 3d": 0.77, "Ge 4s": 0.057, "Ge 4p": 0.2}}, "structure": {"cell": {"a": 3.576, "c": 6.576}, "sites": [["Mn", "1a", 0, 0, 0], ["Ni", "1c", 0.5, 0.5, 0], ["Ni", "4i", 0, 0.5, 0.2685], ["Ge", "1d", 0.5, 0.5, 0.5]], "relaxed_in": "r²SCAN", "starting_structure": "a calculated one from the Alexandria database"}, "ground_state": {"method": "r²SCAN", "program": "our DFT code", "energy_above_hull_meV_per_atom": 115, "magnetic_order": "ferromagnetic"}, "notes_on_the_results": {"notes": ["Within 1.5 eV of the Fermi level the density of states, per eV and atom and averaged over about 0.1 eV, is highest (3.12) at −1.30 eV. It stays above half of that from −2.73 to −0.48 eV, which reaches beyond those 1.5 eV. Within 1.5 eV of the Fermi level it is lowest (0.22) at +0.60 eV."]}, "run_times": {"this_property": ["Our DFT code, r²SCAN single point with density of states (7 atoms, 600 k-points, 3,240-point k-mesh for the density of states, spin-polarised): 46 s on 16 vCPUs (Intel Xeon)."]}}